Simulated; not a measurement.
{"formula": "Zn(H2PO2)2·H2O", "space_group": "P2_1/c", "property": "refractive index and optical absorption", "method": {"name": "r²SCAN by independent particles, moved to HSE06's gap, without excitons, local fields, phonons or spin–orbit coupling", "program": "dft", "known_error": "In our tests on 54 crystals with direct gaps over 1.2 eV, it missed the refractive index measured below the gap by 3% on average, while Abbe numbers were about a quarter too high, and absorption near the edge was often only half the measured."}, "notes": ["The onsets share the error of HSE06's gap. In our tests on 19 crystals other than halides to which it gave over 6 eV, HSE06 missed the measured gap, mostly an edge of absorption, by 0.65 eV on average, and was usually too narrow.", "The remaining notes are on the crystal's structure and ground state.", "The gap in r²SCAN is typically 20 to 30% too narrow, by our tests."], "structure": {"cell": {"a": 7.625, "b": 7.512, "c": 10.399, "beta": 105.15}, "sites": [["Zn", "4e", 0.1957, 0.0406, 0.1031], ["H", "4e", 0.1268, 0.6054, 0.1691], ["H", "4e", 0.1718, 0.0848, 0.4159], ["H", "4e", 0.1766, 0.6988, 0.4205], ["H", "4e", 0.3862, 0.6611, 0.4575], ["H", "4e", 0.4077, 0.1439, 0.8067], ["H", "4e", 0.3726, -0.0146, 0.6213], ["P", "4e", 0.0366, 0.1967, 0.34], ["P", "4e", 0.4704, 0.1306, 0.6911], ["O", "4e", 0.0348, 0.1332, 0.9196], ["O", "4e", 0.0626, 0.2197, 0.2011], ["O", "4e", 0.2798, 0.6635, 0.4933], ["O", "4e", 0.329, 0.5887, 0.7734], ["O", "4e", 0.417, 0.2016, 0.1075]], "relaxed_in": "r²SCAN", "starting_structure": "a measured one from the Crystallography Open Database"}, "values": {"refractive_index_at_long_wavelengths": 1.6, "electronic_permittivity": 2.56, "refractive_index_at_589_nm": 1.62, "refractive_index_at_589_nm_by_polarisation": {"along b": 1.61, "along c": 1.61, "perpendicular to the bc plane": 1.63}, "birefringence_at_long_wavelengths": 0.019, "birefringence_at_589_nm": 0.019, "abbe_number": 62, "onset_of_direct_absorption_at_1_per_μm_eV": 7.01, "onset_above_band_gap_eV": 0.26, "onset_of_direct_absorption_at_10_per_μm_eV": 7.75, "direct_absorption_at_589_nm_per_μm": 0, "efficiency_of_an_ideal_solar_cell_0.5_μm_thick_by_direct_absorption_percent": 0.0}, "ground_state": {"method": "r²SCAN", "program": "dft", "energy_above_hull_meV_per_atom": 39, "magnetic_order": "none"}, "notes_on_the_results": {"notes": ["Every transition is moved up by 1.28 eV, which makes the least direct gap 6.81 eV, as in HSE06. The band gap in HSE06 is 6.75 eV, and without phonons nothing is absorbed between the two.", "The transition across r²SCAN's least direct gap, at Γ, is forbidden or nearly so: its Kane energy 2|p|²/m is under 0.01 eV. The first transition at that point whose mean Kane energy is 1 eV or more lies 1.70 eV higher.", "Some polarisation reaches 1 per μm at 6.95 eV, and at 7.13 eV all of them do, a spread of 0.18 eV. The first polarisation lies nearly perpendicular to the bc plane and the last at 13° from c, 86° apart.", "Up to 14 eV, the mean ε₂, smoothed by 0.1 eV, has a peak of 2.8 at 11.5 eV."]}, "run_times": {"this_property": ["HSE06 single point with band energies (56 atoms, 12 k-points, bands at 8 k-points): 37 s on 16 vCPUs (AMD EPYC).", "r²SCAN single point with independent-particle optics (56 atoms, 36 k-points, 18-point k-mesh for the optics, 262 bands, k·p interpolation between the k-points): 53 s on 16 vCPUs (AMD EPYC).", "r²SCAN single point with independent-particle optics (56 atoms, 36 k-points, 1 k-point for the optics, 99 empty bands): 23 s on 16 vCPUs (AMD EPYC).", "Together these used 30 vCPU-minutes."]}}